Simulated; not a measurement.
{"series": "Ions by the loss of CH2 from fluoroethyl radicals, in the gas", "what_changes": "the number and places of the fluorines", "about": "These values are gathered from the members' own records, and the series may have further members that aren't given here. A pair of members is compared in the methods that have both. The methods disagree on it if two put it in opposite orders, each by more than any stated margin, and it's otherwise too close to tell if one is within that margin. Signs are counted likewise. A percentage is null where the mean size is within the margin. Agreement between methods doesn't show that they're right.", "quantities": [{"quantity": "the threshold at 0 K of dissociative attachment, with the electron on what is lost, in eV", "methods_and_checks": ["A threshold is the least energy that an electron has to bring for the parts at rest, with no barrier or resonance calculated, and a negative one means that the step gives out energy. Single points in PySCF, in a triple-zeta basis with diffuse functions (quadruple zeta for CCSD(T)), on ωB97X-D3(BJ) structures, with a shared spin–orbit shift and, unless the value is vertical, zero-point energy. A member may never have been made. Each ion has the lowest form that any start reached. Other isomers weren't searched for, and may lie lower. Thresholds of attachment aren't checked against measurements."], "members": [{"member": "e⁻ + C2H5 → CH3 + CH2⁻", "ωB97M-V": 3.63, "PBE0-D3(BJ)": 3.71, "r²SCAN-D4": 3.5, "B2GP-PLYP-D3(BJ)": 3.63, "CCSD(T)": 3.56}, {"member": "e⁻ + CH2FCH2 → CH2F + CH2⁻", "ωB97M-V": 3.65, "PBE0-D3(BJ)": 3.7, "r²SCAN-D4": 3.54, "B2GP-PLYP-D3(BJ)": 3.67, "CCSD(T)": 3.62}, {"member": "e⁻ + CHF2CH2 → CHF2 + CH2⁻", "ωB97M-V": 3.76, "PBE0-D3(BJ)": 3.76, "r²SCAN-D4": 3.63, "B2GP-PLYP-D3(BJ)": 3.76, "CCSD(T)": 3.73}, {"member": "e⁻ + CF3CH2 → CF3 + CH2⁻", "ωB97M-V": 3.99, "PBE0-D3(BJ)": 3.95, "r²SCAN-D4": 3.83, "B2GP-PLYP-D3(BJ)": 3.96, "CCSD(T)": 3.94}], "agreement": {"margin": 0.05, "all methods": {"on_each_member's_sign": {"agree": 4, "disagree": 0}, "on_each_pair's_order": {"agree": 4, "disagree": 0, "too_close_to_tell": 2}}, "PBE0-D3(BJ) against ωB97M-V": {"on_each_member's_sign": {"agree": 4, "disagree": 0}, "on_each_pair's_order": {"agree": 4, "disagree": 0, "too_close_to_tell": 2}, "mean_difference": 0.0225, "mean_absolute_difference_as_percent_of_the_mean_size": 1.1, "mean_absolute_difference_in_changes_between_members_as_percent_of_their_mean_size": 34.5}, "r²SCAN-D4 against ωB97M-V": {"on_each_member's_sign": {"agree": 4, "disagree": 0}, "on_each_pair's_order": {"agree": 5, "disagree": 0, "too_close_to_tell": 1}, "mean_difference": -0.132, "mean_absolute_difference_as_percent_of_the_mean_size": 3.5, "mean_absolute_difference_in_changes_between_members_as_percent_of_their_mean_size": 12.6}, "B2GP-PLYP-D3(BJ) against ωB97M-V": {"on_each_member's_sign": {"agree": 4, "disagree": 0}, "on_each_pair's_order": {"agree": 5, "disagree": 0, "too_close_to_tell": 1}, "mean_difference": -0.0025, "mean_absolute_difference_as_percent_of_the_mean_size": 0.3, "mean_absolute_difference_in_changes_between_members_as_percent_of_their_mean_size": 12.6}, "CCSD(T) against ωB97M-V": {"on_each_member's_sign": {"agree": 4, "disagree": 0}, "on_each_pair's_order": {"agree": 5, "disagree": 0, "too_close_to_tell": 1}, "mean_difference": -0.045, "mean_absolute_difference_as_percent_of_the_mean_size": 1.2, "mean_absolute_difference_in_changes_between_members_as_percent_of_their_mean_size": 11.8}}}, {"quantity": "the threshold at 0 K of dissociative ionisation, in eV", "methods_and_checks": ["A threshold is the least energy that an electron has to bring for the parts at rest, with no barrier or resonance calculated, and a negative one means that the step gives out energy. Single points in PySCF, in a triple-zeta basis with diffuse functions (quadruple zeta for CCSD(T)), on ωB97X-D3(BJ) structures, with a shared spin–orbit shift and, unless the value is vertical, zero-point energy. A member may never have been made. Each ion has the lowest form that any start reached. Other isomers weren't searched for, and may lie lower. The check that follows covers only the members that are marked as within it. On 16 measured thresholds of dissociative ionisation (of halomethanes, three hydrides and three carbonyls), ωB97M-V is off by a mean of 0.25 eV (2.1%), which passes the limit of 3% that was set beforehand, as do its trends."], "members": [{"member": "e⁻ + C2H5 → CH3⁺ + CH2 + 2 e⁻", "ωB97M-V": 14.01, "PBE0-D3(BJ)": 14.25, "r²SCAN-D4": 14.18, "B2GP-PLYP-D3(BJ)": 13.96, "CCSD(T)": 14.01}, {"member": "e⁻ + CH2FCH2 → CH2F⁺ + CH2 + 2 e⁻", "ωB97M-V": 13.25, "PBE0-D3(BJ)": 13.41, "r²SCAN-D4": 13.32, "B2GP-PLYP-D3(BJ)": 13.24, "CCSD(T)": 13.24}, {"member": "e⁻ + CHF2CH2 → CHF2⁺ + CH2 + 2 e⁻", "ωB97M-V": 13.01, "PBE0-D3(BJ)": 13.09, "r²SCAN-D4": 12.98, "B2GP-PLYP-D3(BJ)": 13.02, "CCSD(T)": 13.04}, {"member": "e⁻ + CF3CH2 → CF3⁺ + CH2 + 2 e⁻", "ωB97M-V": 13.56, "PBE0-D3(BJ)": 13.58, "r²SCAN-D4": 13.48, "B2GP-PLYP-D3(BJ)": 13.58, "CCSD(T)": 13.61}], "agreement": {"margin": 0.05, "all methods": {"on_each_member's_sign": {"agree": 4, "disagree": 0}, "on_each_pair's_order": {"agree": 6, "disagree": 0}}, "PBE0-D3(BJ) against ωB97M-V": {"on_each_member's_sign": {"agree": 4, "disagree": 0}, "on_each_pair's_order": {"agree": 6, "disagree": 0}, "mean_difference": 0.125, "mean_absolute_difference_as_percent_of_the_mean_size": 0.9, "mean_absolute_difference_in_changes_between_members_as_percent_of_their_mean_size": 22.4}, "r²SCAN-D4 against ωB97M-V": {"on_each_member's_sign": {"agree": 4, "disagree": 0}, "on_each_pair's_order": {"agree": 6, "disagree": 0}, "mean_difference": 0.0325, "mean_absolute_difference_as_percent_of_the_mean_size": 0.7, "mean_absolute_difference_in_changes_between_members_as_percent_of_their_mean_size": 25.7}, "B2GP-PLYP-D3(BJ) against ωB97M-V": {"on_each_member's_sign": {"agree": 4, "disagree": 0}, "on_each_pair's_order": {"agree": 6, "disagree": 0}, "mean_difference": -0.0075, "mean_absolute_difference_as_percent_of_the_mean_size": 0.2, "mean_absolute_difference_in_changes_between_members_as_percent_of_their_mean_size": 6.9}, "CCSD(T) against ωB97M-V": {"on_each_member's_sign": {"agree": 4, "disagree": 0}, "on_each_pair's_order": {"agree": 6, "disagree": 0}, "mean_difference": 0.0175, "mean_absolute_difference_as_percent_of_the_mean_size": 0.2, "mean_absolute_difference_in_changes_between_members_as_percent_of_their_mean_size": 6.3}}}, {"quantity": "the threshold at 0 K of dissociative attachment, with the electron on what remains, in eV", "methods_and_checks": ["A threshold is the least energy that an electron has to bring for the parts at rest, with no barrier or resonance calculated, and a negative one means that the step gives out energy. Single points in PySCF, in a triple-zeta basis with diffuse functions (quadruple zeta for CCSD(T)), on ωB97X-D3(BJ) structures, with a shared spin–orbit shift and, unless the value is vertical, zero-point energy. A member may never have been made. Each ion has the lowest form that any start reached. Other isomers weren't searched for, and may lie lower. Thresholds of attachment aren't checked against measurements."], "members": [{"member": "e⁻ + C2H5 → CH3⁻ + CH2", "ωB97M-V": 4.23, "PBE0-D3(BJ)": 4.33, "r²SCAN-D4": 4.16, "B2GP-PLYP-D3(BJ)": 4.23, "CCSD(T)": 4.14}, {"member": "e⁻ + CH2FCH2 → CH2F⁻ + CH2", "ωB97M-V": 4.09, "PBE0-D3(BJ)": 4.23, "r²SCAN-D4": 4.08, "B2GP-PLYP-D3(BJ)": 4.13, "CCSD(T)": 4.06}, {"member": "e⁻ + CHF2CH2 → CHF2⁻ + CH2", "ωB97M-V": 3.66, "PBE0-D3(BJ)": 3.83, "r²SCAN-D4": 3.69, "B2GP-PLYP-D3(BJ)": 3.71, "CCSD(T)": 3.66}, {"member": "e⁻ + CF3CH2 → CF3⁻ + CH2", "ωB97M-V": 2.81, "PBE0-D3(BJ)": 3.0, "r²SCAN-D4": 2.86, "B2GP-PLYP-D3(BJ)": 2.86, "CCSD(T)": 2.81}], "agreement": {"margin": 0.05, "all methods": {"on_each_member's_sign": {"agree": 4, "disagree": 0}, "on_each_pair's_order": {"agree": 6, "disagree": 0}}, "PBE0-D3(BJ) against ωB97M-V": {"on_each_member's_sign": {"agree": 4, "disagree": 0}, "on_each_pair's_order": {"agree": 6, "disagree": 0}, "mean_difference": 0.15, "mean_absolute_difference_as_percent_of_the_mean_size": 4.1, "mean_absolute_difference_in_changes_between_members_as_percent_of_their_mean_size": 6.4}, "r²SCAN-D4 against ωB97M-V": {"on_each_member's_sign": {"agree": 4, "disagree": 0}, "on_each_pair's_order": {"agree": 6, "disagree": 0}, "mean_difference": 0.0, "mean_absolute_difference_as_percent_of_the_mean_size": 1.1, "mean_absolute_difference_in_changes_between_members_as_percent_of_their_mean_size": 8.5}, "B2GP-PLYP-D3(BJ) against ωB97M-V": {"on_each_member's_sign": {"agree": 4, "disagree": 0}, "on_each_pair's_order": {"agree": 6, "disagree": 0}, "mean_difference": 0.035, "mean_absolute_difference_as_percent_of_the_mean_size": 0.9, "mean_absolute_difference_in_changes_between_members_as_percent_of_their_mean_size": 3.4}, "CCSD(T) against ωB97M-V": {"on_each_member's_sign": {"agree": 4, "disagree": 0}, "on_each_pair's_order": {"agree": 6, "disagree": 0}, "mean_difference": -0.03, "mean_absolute_difference_as_percent_of_the_mean_size": 0.8, "mean_absolute_difference_in_changes_between_members_as_percent_of_their_mean_size": 6.4}}}]}